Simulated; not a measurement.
{"formula": "CrFe2Ir", "space_group": "I-4m2", "property": "relaxed structure and formation energy", "method": {"name": "r²SCAN", "program": "dft", "known_error": "On magnetic metals in our tests, it missed measured formation enthalpies by 0.08 eV per atom and volumes by 2% on average. Its competing phases and elements may have used any of our builds. Put on one zero, their energies agreed within 0.13 meV per atom in nine of ten, but about one magnetic run in fifty ended in another state."}, "notes": ["A learned potential took the relaxation's first steps, and DFT finished it. No distortion of lower symmetry was looked for, except any that an order of spins or orbitals brings, so the crystal may be unstable against one.", "The values with spin–orbit coupling rest on a further run, with no atom moved and the spins started along c. All the others leave it out.", "The hull is built from a list of measured and predicted phases of these elements, in the same method. Most of those were relaxed by a learned potential and then loosely by DFT, which in a few left the potential's cell as it was.", "In our tests the cohesive energies of 22 transition metals missed by 0.4 eV per atom on average, and a compound carries its elements' errors in proportion.", "The states at the Fermi level are averaged over about 0.1 eV.", "A label such as Fe1 counts that element's sites, in the structure's order.", "The formation energy is relative to antiferromagnetic bcc Cr, ferromagnetic bcc Fe and fcc Ir.", "Our list of phases has no other structure of this formula, so none was compared.", "r²SCAN puts the magnetic metals Cr, Fe and Co too low in energy beside many of their compounds, so one that has been made can seem unstable, most of all where that element is among its competing phases. In our tests, the formation energies of CoSb, Co₂P, Zr₂Co, HfCo₂, FeGe, FeSi and Cr₃Si lay about 0.1 to 0.2 eV per atom above measured ones, but those of Pt's alloys with Cr or Fe (CrPt₃, FePt, FePt₃ and Fe₃Pt) lay about as far below.", "r²SCAN can give a metal moments that are too large, or that the real one lacks, and can choose the wrong order."], "structure": {"cell": {"a": 3.703, "c": 7.572}, "sites": [["Cr", "2a", 0, 0, 0], ["Fe", "2b", 0, 0, 0.5], ["Fe", "2c", 0, 0.5, 0.25], ["Ir", "2d", 0, 0.5, 0.75]], "relaxed_in": "r²SCAN", "before_relaxation": {"source": "a calculated one from the Alexandria database", "space_group": "I-4m2", "cell": {"a": 3.674, "c": 7.441}, "sites": [["Cr", "2a", 0, 0, 0], ["Fe", "2b", 0, 0, 0.5], ["Fe", "2c", 0, 0.5, 0.25], ["Ir", "2d", 0, 0.5, 0.75]]}}, "values": {"formation_energy_eV_per_atom": -0.089, "energy_above_hull_meV_per_atom": 62, "cohesive_energy_eV_per_atom": 5.07, "band_gap_eV": 0.0, "states_at_fermi_level_per_eV_per_atom": 0.58, "unenhanced_sommerfeld_coefficient_mJ_per_K2_per_mol_of_atoms": 1.37, "density_g_per_cm3": 11.39, "volume_Å3_per_atom": 12.98, "magnetic_order": "ferrimagnetic", "kind_of_order_is_decided_in_this_method": true, "net_moment_μB_per_formula_unit": 3.19, "formation_energy_with_spin_orbit_eV_per_atom": -0.087, "band_gap_with_spin_orbit_eV": 0.0, "states_at_fermi_level_with_spin_orbit_per_eV_per_atom": 0.64, "dimensions_of_bonding": 3, "is_polar": false, "nearest_neighbours_Å": {"Cr–Fe": 2.62, "Fe–Ir": 2.62}, "neighbours": {"Cr": "8 Fe (4 at 2.62 and 4 at 2.65 Å) and 4 Ir at 2.65 Å [cuboctahedron]", "Fe1": "4 Cr at 2.62 Å, 4 Fe at 2.65 Å and 4 Ir at 2.65 Å [cuboctahedron]", "Fe2": "4 Ir at 2.62 Å, 4 Cr at 2.65 Å and 4 Fe at 2.65 Å [cuboctahedron]", "Ir": "8 Fe (4 at 2.62 and 4 at 2.65 Å) and 4 Cr at 2.65 Å [cuboctahedron]"}, "shortest_distances_of_other_pairs_Å": {"Cr–Cr": 3.7, "Ir–Ir": 3.7}, "lowest_mixture_of_other_formulas": [{"formula": "Fe3Ir", "space_group": "P4/mmm", "share_of_atoms": 0.667, "formation_energy_eV_per_atom": -0.164, "structure_is_by_analogy": true}, {"formula": "CrIr", "space_group": "Pmma", "share_of_atoms": 0.167, "formation_energy_eV_per_atom": -0.249, "structure_is_by_analogy": true}, {"formula": "Cr", "share_of_atoms": 0.167}], "energy_above_that_mixture_meV_per_atom": 62}, "run_times": {"relaxation_and_ground_state": ["The learned potential PET-OMat, first guess at the structure, which DFT may not use (4 atoms): 9 s on 4 vCPUs (AMD EPYC).", "r²SCAN single point (4 atoms, 200 k-points, spin-polarised): 45 s on 4 vCPUs (AMD EPYC).", "r²SCAN relaxation (4 atoms, 800 k-points, spin-polarised, 6 steps): 15 s on 4 vCPUs (AMD EPYC).", "r²SCAN relaxation, 4 runs (spin-polarised): from 20 s (8 atoms, 392 k-points, 7 steps) to 36 s (8 atoms, 882 k-points, 5 steps) on 16 vCPUs (AMD EPYC), summing to 1.7 min.", "r²SCAN single point, 9 runs (light settings): from 6 s (4 atoms, 864 k-points) to 22 s (8 atoms, 432 k-points, spin-polarised) on 4 vCPUs (AMD EPYC), summing to 1.7 min.", "r²SCAN single point, 7 runs (8 atoms, spin-polarised): from 10 s (512 k-points, light settings) to 19 s (882 k-points) on 16 vCPUs (AMD EPYC), summing to 94 s.", "r²SCAN single point with band energies (4 atoms, 3,888 k-points, bands at 336 k-points, spin-polarised): 19 s on 16 vCPUs (AMD EPYC).", "r²SCAN single point with density of states (4 atoms, 3,456 k-points, spin-polarised): 14 s on 16 vCPUs (AMD EPYC).", "r²SCAN+SOC single point with density of states (4 atoms, 3,456 k-points): 34 s on 16 vCPUs (AMD EPYC).", "Together these used 82 vCPU-minutes."]}}